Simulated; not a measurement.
{"formula": "Mg2Co3O8", "space_group": "P6_3mc", "property": "electronic permittivity and Born charges", "method": {"name": "HSE06 perturbation theory, with the ions held, on the structure from r²SCAN+U (U = 2.3 eV on Co), in its magnetic order", "program": "dft", "known_error": "In our tests of HSE06 on 15 magnetic insulators, beside four in which it gave no value or didn't finish, the electronic permittivity was typically 6% from the measured one, and no crystal's mean error was much over 10%, except in two compounds of Eu, whose values were 20 and 51% too high."}, "notes": ["The indices and the reflectance, at normal incidence, hold well below the gap and above the vibrations, and the polarisability is by Clausius and Mossotti's relation. A single permittivity is a mean over directions, and the single index and the reflectance follow from the mean electronic permittivity. The principal indices are listed lowest first, and the birefringence is their spread.", "Tensors have x along a and y in the plane of a and b, and a Born tensor is that of the atom at its site's listed position, with a row for each direction of the field. An element's sites are numbered in the structure's order.", "The structure's stability wasn't tested in HSE06.", "The remaining notes are on the crystal's structure and ground state.", "In our tests on oxides, the gap in r²SCAN with a U missed measured ones by 0.5 eV on average, and was about as often too wide as too narrow.", "r²SCAN+U can choose the wrong magnetic order, or give one to a crystal that really has none."], "caution": "Some of these results are doubtful; see the notes after them.", "structure": {"cell": {"a": 5.648, "c": 9.236}, "sites": [["Mg", "2b", "1/3", "2/3", 0], ["Mg", "2b", "1/3", "2/3", 0.4033], ["Co", "6c", 0.1641, 0.8359, 0.6802], ["O", "2a", 0, 0, 0.0733], ["O", "2b", "1/3", "2/3", 0.788], ["O", "6c", 0.1575, 0.8425, 0.2788], ["O", "6c", 0.4813, 0.5187, 0.5655]], "relaxed_in": "r²SCAN+U (U = 2.3 eV on Co)", "starting_structure": "a calculated one from the Alexandria database"}, "values": {"electronic_permittivity": 6.35, "refractive_index": 2.52, "principal_refractive_indices": [1.963, 2.757, 2.757], "birefringence": 0.794, "reflectance_below_the_gap": 0.186, "electronic_polarisability_Å3_per_formula_unit": 19.5, "electronic_permittivity_tensor": [[7.6, 0, 0], [0, 7.6, 0], [0, 0, 3.85]], "born_charges_e": [{"site": "Mg1", "mean": 2.1, "tensor": [[1.95, 0, 0], [0, 1.95, 0], [0, 0, 2.41]]}, {"site": "Mg2", "mean": 2.55, "tensor": [[2.14, 0, 0], [0, 2.14, 0], [0, 0, 3.36]]}, {"site": "Co", "mean": 3.6, "tensor": [[5.23, -0.86, -1.9], [-0.86, 4.24, 1.09], [-0.47, 0.27, 1.33]]}, {"site": "O1", "mean": -1.45, "tensor": [[-1.88, 0, 0], [0, -1.88, 0], [0, 0, -0.57]]}, {"site": "O2", "mean": -2.12, "tensor": [[-2.49, 0, 0], [0, -2.49, 0], [0, 0, -1.37]]}, {"site": "O3", "mean": -1.93, "tensor": [[-1.86, -0.8, -0.28], [-0.8, -2.78, 0.16], [-0.48, 0.28, -1.16]]}, {"site": "O4", "mean": -2.03, "tensor": [[-1.83, -0.86, 0.09], [-0.86, -2.82, -0.05], [0.33, -0.19, -1.45]]}]}, "ground_state": {"method": "r²SCAN+U", "program": "dft", "energy_above_hull_meV_per_atom": 79, "magnetic_order": "ferromagnetic", "kind_of_order_is_decided_in_this_method": false}, "notes_on_the_results": {"notes": ["Where the gap without exact exchange is narrow or closed, as it is here, HSE06's electronic permittivity can be far off.", "The remaining notes are on the crystal's structure and ground state.", "The magnetic order is undecided, since the lowest states are too close to rank with confidence.", "The gap depends on the order: in r²SCAN+U and on the same k-points, another state, with opposed spins and no net moment, has a gap that is 0.23 eV wider."]}, "run_times": {"this_property": ["HSE06 single point (26 atoms, 48 k-points, spin-polarised): 4.9 min on 16 vCPUs (Intel Xeon).", "HSE06 DFPT permittivity and Born charges with their ground state (26 atoms, 48 k-points, further k-points of its own for the field's response, spin-polarised): 16 min on 32 vCPUs (Intel Xeon).", "Together these used 9.8 vCPU-hours."]}}